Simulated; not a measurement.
{"formula": "FrLiCm2O4", "space_group": "Cmcm", "property": "electric field gradients and quadrupole couplings", "method": {"name": "r²SCAN", "program": "dft", "known_error": "In our tests on 74 crystals, none a known magnet or with a U, 83 quadrupole couplings lay typically 10% from the measured ones, but small ones can be far off, and in four salts with nearly degenerate d orbitals Fe's Mössbauer splittings were mostly 1.6 to 3 times too large."}, "notes": ["The gradients are for atoms at rest. Vzz is the tensor's principal value of largest size. A coupling is the size of eQVzz/h, for the isotope's tabulated quadrupole moment Q (Stone, IAEA, INDC(NDS)-0833, 2021). A site's number counts its element's sites in the structure's order.", "Spin–orbit coupling is left out, which can move the gradients at and beside Cm. In our tests it moved some heavy elements' by next to nothing, and Bi's in Bi₂Se₃ by over half.", "We haven't compared a gradient at Fr with measurement, so the known error doesn't cover it.", "The gradients are those of the magnetic state, whose order, uneven filling of the orbitals or slight distortion can give a site a gradient or an asymmetry that the structure's symmetry forbids. Where it makes a site's atoms differ, the largest is given. An NQR line leaves out the hyperfine field of that order, which would split it.", "The remaining notes are on the crystal's structure and ground state.", "Nearly all the compounds of Cm and Fr from which the hull is built are copies of like elements' compounds, so a missing competing phase is likelier than usual.", "The gap in r²SCAN is typically 20 to 30% too narrow, by our tests.", "With spin–orbit coupling a gap in r²SCAN is usually too narrow, so it needn't be nearer the real one than the gap without.", "r²SCAN can choose the wrong magnetic order, or give one to a crystal that really has none."], "caution": "Some of these results are doubtful; see the notes after them.", "values": {"sites": {"Fr": {"Vzz_1e21_V_per_m2": 22.7, "asymmetry": 0.5}, "Li": {"Vzz_1e21_V_per_m2": 0.23, "asymmetry": 0.2, "Vzz_axis": "along b", "isotope": "7Li", "quadrupole_coupling_size_MHz": 0.218, "highest_NQR_line_MHz": 0.11}, "Cm": {"Vzz_1e21_V_per_m2": null}, "O1": {"Vzz_1e21_V_per_m2": 1.73, "asymmetry": 0.26, "isotope": "17O", "quadrupole_coupling_size_MHz": 1.07, "highest_NQR_line_MHz": 0.318}, "O2": {"Vzz_1e21_V_per_m2": 0.43, "asymmetry": 0.62, "isotope": "17O", "quadrupole_coupling_size_MHz": 0.266, "highest_NQR_line_MHz": 0.075}, "O3": {"Vzz_1e21_V_per_m2": 0.8, "asymmetry": 0.26, "isotope": "17O", "quadrupole_coupling_size_MHz": 0.497, "highest_NQR_line_MHz": 0.147}}}, "structure": {"cell": {"a": 3.631, "b": 12.376, "c": 11.932}, "sites": [["Fr", "4c", 0, 0.0977, 0.25], ["Li", "4c", 0, 0.8157, 0.25], ["Cm", "8f", 0, 0.366, 0.0567], ["O", "4a", 0, 0, 0], ["O", "4c", 0, 0.3844, 0.25], ["O", "8f", 0, 0.2441, 0.5968]], "relaxed_in": "r²SCAN", "starting_structure": "a guess, made by putting other elements into another crystal's structure, with its cell estimated from like compounds, by learned potentials and a fit to DFT's volumes"}, "ground_state": {"method": "r²SCAN", "program": "dft", "energy_above_hull_meV_per_atom": 0, "magnetic_order": "antiferromagnetic"}, "notes_on_the_results": {"notes": ["In 10²¹ V/m², Vzz comes out as −17.4 (asymmetry 0.99) at Cm. That isn't given as a value, since the f shell may be partly filled, and this calculation can't be relied on for which of its orbitals are filled.", "Where the asymmetry is near 1, Vzz's sign and axis say little.", "The remaining notes are on the crystal's structure and ground state.", "The ground state's band edges weren't searched for again with spin–orbit coupling, so its gap with that may be too wide."]}, "run_times": {"this_property": ["r²SCAN single point with electric field gradients (32 atoms, 96 k-points, spin-polarised): 69 s on 16 vCPUs (Intel Xeon)."]}}